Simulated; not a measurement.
{"formula": "FeRu6P4", "space_group": "P-6m2", "property": "orbital make-up of the electronic states", "method": {"name": "r²SCAN, with Löwdin's projections of the states", "program": "our DFT code", "known_error": "In our tests on 61 crystals, our DFT code and VASP agreed within 0.05 eV on a centre and 1 point on a share nine times in ten, but another choice of orbitals often changes a share by 10 to 60% of itself, and typically moves a centre by 0.1 eV, or by 0.3 for an early metal's d and 0.7 for a metal's p."}, "notes": ["Our DFT code projects the states on free atoms' orbitals, made orthogonal by Löwdin's method, and our own script averages over energy, so counts and shares are approximate.", "A shell's centre is the mean energy of the middle 80% of its filled states, over all its element's atoms, and its marks are the means around their 10% and 90% points. Its count includes its share of the bonds, so a formally empty shell has one too.", "Energies are from the Fermi level, and states are counted down to −12 eV, or −17 for P 3p. A shell may have gaps between its marks, so its centre is a mean and needn't be a level. Weight in a distant band can pull a mark far out, and the centre too.", "Densities of states are of both spins, and are converged to about 5%, except beside narrow peaks and in dips. Those at the Fermi level are averaged over about 0.1 eV, so beside a steep edge they take in its tail.", "The rest of the states lies in shells that aren't named, such as most elements' outer s, or in no orbital, as between the atoms. Most metals' empty p shells aren't projected on, so their neighbours' counts and shares take in part of that weight.", "The remaining notes are on the crystal's structure and ground state.", "r²SCAN puts the magnetic metals Cr, Fe and Co too low in energy beside many of their compounds, so one that has been made can seem unstable, most of all where that element is among its competing phases.", "r²SCAN can give a metal moments that are too large, or that the real one lacks, and can choose the wrong order."], "caution": "The crystal's structure or ground state is in some doubt; see the notes after the results.", "values": {"filled_shells": {"Fe 3d": {"electrons_per_atom": 6.4, "centre_eV": -3.92, "lower_mark_eV": -5.3, "upper_mark_eV": -1.2}, "Ru 4d": {"electrons_per_atom": 7.3, "centre_eV": -2.98, "lower_mark_eV": -6.3, "upper_mark_eV": -0.8}, "P 3p": {"electrons_per_atom": 3.4, "centre_eV": -5.38, "lower_mark_eV": -7.3, "upper_mark_eV": -2.1}}, "states_at_the_fermi_level_per_eV_per_atom": 0.36, "mean_states_per_eV_per_atom_in_ranges_from_the_fermi_level": {"−1.5 to 0 eV": 0.95, "−0.3 to 0 eV": 0.3, "0 to 0.3 eV": 0.5, "0 to 1.5 eV": 0.61}, "shares_at_the_fermi_level_percent": {"Ru 4d": 73, "P 3p": 10, "Fe 3d": 9, "the rest": 9}, "states_at_the_fermi_level_per_eV_per_atom_of_its_element": {"Fe 3d": 0.34, "Ru 4d": 0.48, "P 3p": 0.097}}, "structure": {"cell": {"a": 6.913, "c": 3.561}, "sites": [["Fe", "1a", 0, 0, 0], ["Ru", "3j", 0.5357, 0.4643, 0], ["Ru", "3k", 0.191, 0.809, 0.5], ["P", "1c", "1/3", "2/3", 0], ["P", "3k", 0.8123, 0.1877, 0.5]], "relaxed_in": "r²SCAN", "starting_structure": "a calculated one from the Alexandria database"}, "ground_state": {"method": "r²SCAN", "program": "our DFT code", "energy_above_hull_meV_per_atom": 64, "magnetic_order": "antiferromagnetic", "kind_of_order_is_decided_in_this_method": false}, "notes_on_the_results": {"notes": ["Within 1.5 eV of the Fermi level the density of states, per eV and atom and averaged over about 0.1 eV, is highest (1.50) at −0.95 eV. It stays above half of that from −1.63 to −0.63 eV, which reaches beyond those 1.5 eV. Within 1.5 eV of the Fermi level it is lowest (0.30) at −0.20 eV.", "The remaining notes are on the crystal's structure and ground state.", "The magnetic order is undecided, since the lowest states are too close to rank with confidence."]}, "run_times": {"this_property": ["Our DFT code, r²SCAN single point with density of states (22 atoms, 180 k-points, 1,089-point k-mesh for the density of states, spin-polarised): 55 s on 16 vCPUs (AMD EPYC)."]}}